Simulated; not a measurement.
{"formula": "Ca2InSnN", "space_group": "P4/mmm", "property": "electric field gradients and quadrupole couplings", "method": {"name": "r²SCAN", "program": "dft", "known_error": "In our tests on 74 crystals, 83 quadrupole couplings of various elements lay typically 10% from the measured ones, and within 25% four times in five, though small ones can be far off."}, "notes": ["The gradients are for atoms at rest. Vzz is the tensor's principal value of largest size. A coupling is the size of eQVzz/h, for the isotope's tabulated quadrupole moment Q (Stone, IAEA, INDC(NDS)-0833, 2021).", "Spin–orbit coupling is left out, which can move the gradients at and beside In and Sn. In our tests it moved some heavy elements' by next to nothing, and Bi's in Bi₂Se₃ by over half."], "caution": "Some of these results are doubtful; see the notes after them.", "structure": {"cell": {"a": 4.824, "c": 4.672}, "sites": [["Ca", "2e", 0, 0.5, 0.5], ["In", "1a", 0, 0, 0], ["Sn", "1c", 0.5, 0.5, 0], ["N", "1b", 0, 0, 0.5]], "relaxed_in": "r²SCAN", "starting_structure": "a calculated one from the Alexandria database"}, "values": {"sites": {"Ca": {"Vzz_1e21_V_per_m2": -7.91, "asymmetry": 0.06, "isotope": "43Ca", "quadrupole_coupling_size_MHz": 7.8, "highest_NQR_line_MHz": 1.67}, "In": {"Vzz_1e21_V_per_m2": -9.4, "asymmetry": 0.0, "Vzz_axis": "along c (towards a neighbouring N)", "isotope": "115In", "quadrupole_coupling_size_MHz": 175, "highest_NQR_line_MHz": 29.2}, "Sn": {"Vzz_1e21_V_per_m2": -20.6, "asymmetry": 0.0}, "N": {"Vzz_1e21_V_per_m2": 8.46, "asymmetry": 0.0, "isotope": "14N", "quadrupole_coupling_size_MHz": 4.18, "highest_NQR_line_MHz": 3.14}}}, "ground_state": {"method": "r²SCAN", "program": "dft", "energy_above_hull_meV_per_atom": 86, "magnetic_order": "none"}, "notes_on_the_results": {"notes": ["By Löwdin's projections, In's p orbital along the axis of Vzz holds 0.50 electrons, and the two across it 0.61 each on average. These counts move charge from anions to cations, so they compare only between sites with like neighbours, and to about 0.03 electron. In our tests an imbalance of under 0.2 electron followed the gradient poorly.", "At Ca, Sn and N, a coarser mesh of k-points may change the gradient by up to a quarter, or by 0.04 × 10²¹ V/m² where it is small."]}, "run_times": {"this_property": ["r²SCAN single point with electric field gradients, 2 runs (5 atoms): 18 s (1,694 k-points) and 41 s (3,456 k-points) on 4 vCPUs (Intel Xeon).", "r²SCAN single point (5 atoms, 800 k-points): 16 s on 4 vCPUs (Intel Xeon).", "Together these used 5.0 vCPU-minutes."]}}